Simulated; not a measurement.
{"formula": "CaWO4", "space_group": "I4_1/a", "property": "point defect", "of": {"defect": "Ca on W's site"}, "method": {"name": "DD-RSH-CAM supercell at one k-point, with the atoms held where r²SCAN left them after a search in PBEsol, and corrected for its size", "program": "VASP 6.6.1, with our DFT code for the band gap and the permittivities, and pydefect 0.10.1 for the correction", "known_error": "This sort of defect wasn't checked systematically, but donors' levels deeper than 0.1 eV were 0.4 eV from measured ones on average, and anion vacancies' 0.2 eV."}, "notes": ["Charges from +4 to −4 were calculated, in a supercell of 60 atoms whose images lie 10.0 Å apart. There, at one mean-value k-point, away from Γ, VASP relaxed 31 defect structures with PBEsol, and then, with r²SCAN, the best at each charge that the defect held. A relaxation stops, often at its first step in the second functional, once it is predicted to gain under 4 meV more in the first or 8 meV in the second, and that gain is counted. One that runs out of steps may have up to 50 meV left. The size correction (after Kumagai and Oba) uses a static permittivity of 9.3 to 10.9 by axis.", "The remaining notes are on the crystal's structure and ground state.", "In a wide-gap oxide of Ti, V, Nb, Ta, Mo or W, the gap in r²SCAN is typically 0 to 15% below the measured edge of absorption, by our tests."], "caution": "Some of these results are doubtful; see the notes after them.", "values": {"host_band_gap_eV": 7.34, "stable_charges": [4, 2, 1, 0, -1, -2, -4], "further_charges_may_be_stable": true, "transition_levels": [{"charges": "+4/+2", "above_valence_band_eV": 2.05, "below_conduction_band_eV": 5.29}, {"charges": "+2/+1", "above_valence_band_eV": 2.5, "below_conduction_band_eV": 4.84}, {"charges": "+1/0", "above_valence_band_eV": 2.95, "below_conduction_band_eV": 4.39}, {"charges": "0/-1", "above_valence_band_eV": 3.16, "below_conduction_band_eV": 4.18}, {"charges": "-1/-2", "above_valence_band_eV": 3.87, "below_conduction_band_eV": 3.47}, {"charges": "-2/-4", "above_valence_band_eV": 3.98, "below_conduction_band_eV": 3.36}]}, "structure": {"origin_choice": 2, "cell": {"a": 5.243, "c": 11.341}, "sites": [["Ca", "4a", 0, 0.25, 0.125], ["W", "4b", 0, 0.25, 0.625], ["O", "16f", 0.1535, 0.0087, 0.711]], "relaxed_in": "r²SCAN", "starting_structure": "a calculated one from the Materials Project"}, "ground_state": {"method": "r²SCAN", "program": "our DFT code", "energy_above_hull_meV_per_atom": 0, "magnetic_order": "none"}, "notes_on_the_results": {"notes": ["VASP then ran DD-RSH-CAM on nine of the defect's structures and on the perfect cell, with the atoms held. Those are the states that were stable in r²SCAN or might become so, and the hybrid hasn't tested any other charge. The valence-band top is the perfect cell's highest level, moved by r²SCAN's step from its k-point to the true top, and the gap of 7.3 eV is DD-RSH-CAM's by our DFT code. These values leave out spin–orbit coupling, which narrows the ground state's gap by 0.04 eV. DD-RSH-CAM's share of exact exchange falls from 100% at short range to 28% at long range, which is the inverse of the crystal's electronic permittivity, and is half way between at 0.3 Å. Where a band edge is made of d levels whose shell isn't full, DD-RSH-CAM's gap can be far too wide: by 1 to 3 eV in the monoxides from MnO to NiO (Liu et al., 2020, J. Phys.: Condens. Matter 32, 015502). In our tests it is 0.7 eV too wide in TiO₂, whose shell is empty, and in LiCoO₂, whose cobalt has no moment, it is 6.5 eV where HSE06 gives 4.2.", "As the Fermi level rises through the gap, the defect's charge goes from +4 to +2, then +1, then 0, then −1, then −2, then −4. (+4/+2) lies 2.05 eV above the valence-band top and 5.29 eV below the conduction-band bottom. It takes more than one electron at once (negative U), and there the charge +3 lies 0.45 eV higher. (+2/+1) lies 2.50 eV above the valence-band top and 4.84 eV below the conduction-band bottom. (+1/0) lies 2.95 eV above the valence-band top and 4.39 eV below the conduction-band bottom. (0/−1) lies 3.16 eV above the valence-band top and 4.18 eV below the conduction-band bottom. (−1/−2) lies 3.87 eV above the valence-band top and 3.47 eV below the conduction-band bottom. (−2/−4) lies 3.98 eV above the valence-band top and 3.36 eV below the conduction-band bottom. It takes more than one electron at once, but there the charge −3 lies 0.01 eV higher, so near that a negative U isn't shown.", "Counting from the valence-band top, the study from r²SCAN's energies, in HSE06's gap of 5.7 eV, has (+4/+2) at 0.94 eV; (+2/+1) at 1.05 eV; (+1/0) at 1.72 eV; (0/−1) at 2.08 eV; (−1/−2) at 2.49 eV; (−2/−4) at 2.73 eV. That puts (+4/+2) 4.75 eV, (+2/+1) 4.63 eV, (+1/0) 3.97 eV, (0/−1) 3.60 eV, (−1/−2) 3.19 eV and (−2/−4) 2.95 eV below HSE06's conduction-band bottom.", "At a charge of −4, it has 8 O at 2.25 to 2.70 Å, where W had 8 O at 1.79 to 2.89 Å. At a charge of −2, it has 6 O at 2.19 to 2.49 Å, where W had 4 O at 1.79 Å, and lies 0.3 Å off the site, and one O atom has moved 1.5 Å off its site. At a charge of −1, with one unpaired electron and 68% of the atoms' spin on one O, it has 6 O at 2.15 to 2.46 Å, where W had 4 O at 1.79 Å, and lies 0.5 Å off the site, and one O atom has moved 1.7 Å off its site. At a charge of 0, it has 6 O at 2.16 to 2.46 Å, where W had 4 O at 1.79 Å, and lies 0.5 Å off the site, and one O atom has moved 1.8 Å off its site. At a charge of +1, with one unpaired electron and 87% of the atoms' spin on two O, it has 7 O at 2.21 to 2.60 Å, where W had 4 O at 1.79 Å, and lies 0.5 Å off the site, and one O atom has moved 1.8 Å off its site.", "At a charge of +1, DD-RSH-CAM leaves a force of 3.0 eV/Å, net of any in the perfect cell, on an atom, so that state might gain up to some tenths of an eV by relaxing.", "This Ca has no valence electron left to give once the defect's charge is −4, so at −2 and 0 the further holes are on the host's atoms, some of which may have formed a new bond. Only the nearest neighbours are listed, so longer bonds may be left out.", "The charge 0 is stable by only 0.10 eV, which is within this method's error, so it may not be stable at all.", "The remaining notes are on the crystal's structure and ground state.", "The crystal's relaxation began in space group C2/c with 12 atoms in the primitive cell, and ended within 0.03 Å of the higher symmetry of space group I4_1/a.", "An estimate puts this formula's other structure higher. It rests on a stored DFT result in our DFT code's r²SCAN+rVV10, shifted by a fit to the scale of our DFT code's r²SCAN. Only the shift depends on a structure that a learned potential relaxed."]}, "run_times": {"this_property": ["Our DFT code, r²SCAN DFPT permittivity and Born charges with their ground state (12 atoms, 60 k-points, 60-point k-mesh for the density and further k-points of its own for the field's response): 10 s on 16 vCPUs (AMD EPYC).", "Our DFT code, RPA@r²SCAN dielectric matrix at one q-point with its ground state (12 atoms, 6 k-points, 650 empty bands, 150 eV screening cutoff): 10 s on 16 vCPUs (AMD EPYC).", "Our DFT code, DD-RSH-CAM single point (12 atoms, 32 k-points): 19 s on 16 vCPUs (AMD EPYC).", "Our DFT code, DD-RSH-CAM's screened stand-in single point with band energies (12 atoms, 32 k-points, bands at 2 k-points): 36 s on 16 vCPUs (AMD EPYC).", "Our DFT code, r²SCAN single point, 2 runs (12 atoms): 8 s (60 k-points) and 14 s (245 k-points) on 4 vCPUs (AMD EPYC).", "Our DFT code, HSE06 single point with band energies (12 atoms, 32 k-points, bands at 2 k-points): 32 s on 16 vCPUs (AMD EPYC).", "Our DFT code, r²SCAN single point with band energies (12 atoms, 128 k-points, bands at 4 k-points): 10 s on 4 vCPUs (AMD EPYC).", "Our DFT code, r²SCAN DFPT Γ-point phonons, permittivity and Born charges with their ground state (12 atoms, 60 k-points, 60-point k-mesh for the density and further k-points of its own for the field's response): 18 s on 16 vCPUs (AMD EPYC).", "pydefect, finite-size charge corrections, 42 runs: 2 to 3 s each on 4 vCPUs (AMD EPYC), summing to 95 s.", "Its runs, timed or not, include those on the perfect crystal, and the semilocal search for the defect's structures."]}}